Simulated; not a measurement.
{"formula": "Ru2CuAl3", "space_group": "Cmmm", "property": "Bader charges", "method": {"name": "r²SCAN, with Bader's analysis of the density", "program": "our DFT code", "known_error": "In our tests on over 100 crystals, our DFT code's and VASP's mean charges of an element differed by 0.01 e in the median, and by about 0.3 e at most, in perchlorates, where our DFT code's match a calculation with all the electrons."}, "notes": ["Sites are numbered by element in the order of the structure's list, and are given only where an element's atoms differ by 0.05 e or more.", "A Bader charge is not an oxidation state: in a salt it's usually smaller, and in an alloy it also counts how the atoms share the space.", "Our own script averages the atoms' charges, and gives any maximum of the density on a bond between two like atoms of a non-metal or metalloid to those atoms.", "Electrons between the atoms, as in an electride, count as an atom's unless the density has a maximum there."], "values": {"mean_charges_e": {"Ru": -2.55, "Cu": -0.85, "Al": 1.98}, "charges_of_unlike_sites_e": {"Al1": 1.94, "Al2": 2.0}, "mean_basin_volumes_Å3": {"Ru": 23.4, "Cu": 15.4, "Al": 5.5}}, "structure": {"cell": {"a": 4.127, "b": 12.504, "c": 3.049}, "sites": [["Ru", "4i", 0, 0.3411, 0], ["Cu", "2a", 0, 0, 0], ["Al", "2c", 0.5, 0, 0.5], ["Al", "4j", 0, 0.1737, 0.5]], "relaxed_in": "r²SCAN", "starting_structure": "a calculated one from the Alexandria database"}, "ground_state": {"method": "r²SCAN", "program": "our DFT code", "energy_above_hull_meV_per_atom": 0, "magnetic_order": "none"}, "run_times": {"this_property": ["Our DFT code, r²SCAN single point with Bader charges (6 atoms, 1,080 k-points): 25 s on 4 vCPUs (AMD EPYC)."]}}